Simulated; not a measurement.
{"material": "P6₃mc MoN(11-20) on P6₃/mmc Ti₃Al(0001)", "family": "joints between two conductors", "design": {"substrate": "Ti3Al", "film": "MoN", "fit": 1}, "method": "One abrupt interface between two stoichiometric slabs in vacuum, at 0 K, with the film strained to the substrate. Indices are on the axes of each space group's standard setting. Each crystal was relaxed beforehand in r²SCAN+rVV10 in VASP. The learned potential PET-MAD ranked its faces and endings, and with D3 chose the arrangement, and but for magnetic metals and some other magnets set the film's thinning and inner displacements and each slab's far face, which DFT holds as they are. r²SCAN+rVV10 in our DFT code (PAW, 480 eV, dipole correction) relaxed up to 6 Å on each side of the interface, and the same atoms of each slab alone, for up to three pairs of endings. The values are those of the pair with the highest work of separation less the cost of its two cuts, which is the potential's less what the bare slabs gain in DFT.", "check_against_measurements": {"summary": "The works were compared with published values for 30 pairs. The 6 pairs of solid elements, whose values rest on estimated surface energies, were 0.27 J/m² off (root mean square), but the 24 of a metal on a carbide, nitride or boride, mostly measured as liquid drops and then raised by 28% (the median by which the solid metals' calculated surface energies exceed their liquids' measured surface tensions), were 1.3 J/m² too high on average, and their differences hardly beat predicting none (1.15 against 1.26 J/m²). The work functions of 41 faces, nearly all of elements, were 0.31 eV off, and 0.11 eV too low on average. Works between other compounds, and the distance, are unchecked. About a fifth of the library was added after this comparison: most of its magnets, ordered alloys and semimetals, every crystal of over 24 atoms, and those with Pr, Nd or a noble gas.", "properties": {"work of separation": {"bar": "missed, with an error in a change of 1.18 J/m², against a bar of 0.45 and 1.44 for predicting no change", "least_change_taken_as_resolved": "1.45 J/m²"}, "contact potential": {"bar": "missed, with an error in a change of 0.41 eV, against a bar of 0.30 and 0.82 for predicting no change", "least_change_taken_as_resolved": "0.45 eV"}}}, "warnings": ["Nothing tests how far the two crystals would react in time, or whether this interface could be grown. Other faces, endings or oxygen contents can give very different values."], "substrate": {"formula": "Ti3Al", "space_group": "P6_3/mmc", "lattice_lengths_A": [5.74, 5.74, 4.624], "face": "(0001)", "cells_in_the_ending": 1, "outer_planes_before_relaxing": "Ti₃Al, Ti₃Al at 2.3 Å", "on_the_relaxed_bare_face": "each element's outermost atom lies at a depth of 0.0 Å for Al and 0.1 Å for Ti", "bare_work_function_eV": 4.35}, "film": {"formula": "MoN", "space_group": "P6_3mc", "lattice_lengths_A": [5.733, 5.733, 5.637], "face": "(11-20)", "cells_in_the_ending": 1, "outer_planes_before_relaxing": "Mo₄N₄, Mo₄N₄ at 1.5 Å, Mo₄N₄ at 3.0 Å", "on_the_relaxed_bare_face": "each element's outermost atom lies at a depth of 0.0 Å for N and 0.1 Å for Mo", "note": "The lattice lengths are the unstrained crystal's, and the bare levels the strained film's.", "bare_work_function_eV": 4.07}, "fit": "1 cell of MoN(11-20) on 2 of Ti₃Al(0001), with [0001] along [11-20], in 57.1 Å² and 120 atoms; the film is strained by +1.8% and +0.1% in the plane and −0.7% along its normal", "values": {"work_of_separation_J_per_m2": 5.38, "shortest_distance_across_A": 2.08, "contact_potential_eV": -0.28}, "standard_errors": {"work_of_separation_J_per_m2": 0.01}, "definitions": {"work_of_separation_J_per_m2": "The energy to part the interface into two relaxed slabs, with the film still strained.", "shortest_distance_across_A": "The shortest distance between an atom of the substrate and one of the film.", "contact_potential_eV": "The film's work function less the substrate's, on the bare faces that join.", "standard_errors": "Rough allowances for tied endings, a field in a slab, charge in r²SCAN's bands or a semimetal's gap on the k-mesh. They aren't statistical, and leave out the method's own error."}, "search": ["the learned potential PET-MAD, with D3's dispersion, relaxed 48 placings of 3 pairs of endings, and has a work of separation of 5.64 J/m² for this one", "Ti₃Al ends, before relaxing and in one cell of its face, in Ti₃Al, Ti₃Al at 2.3 Å", "MoN ends, before relaxing and in one cell of its face, in Mo₄N₄, Mo₄N₄ at 1.5 Å, Mo₄N₄ at 3.0 Å"], "other_endings": ["in the same DFT with MoN ending in Mo₄N₄, Mo₄N₄ at 1.4 Å, Mo₄N₄ at 2.9 Å, which ranks 0.00 J/m² behind: contact potential −0.27 eV and work of separation 5.37 J/m², with a bare work function of 4.08 eV for MoN and N–Ti nearest across (its joined cell's furthest atom, of Ti, moved 0.48 Å)", "in the same DFT with MoN ending in Mo₂N₂, Mo₄N₄ at 1.5 Å, Mo₄N₄ at 3.0 Å (the cut goes through a plane of Mo₄N₄, and leaves it partly filled, with Mo₂N₂), which ranks 1.25 J/m² behind: contact potential −0.06 eV and work of separation 4.15 J/m², with a bare work function of 4.29 eV for MoN and N–Ti nearest across (its joined cell's furthest atom, of Ti, moved 1.23 Å; less sure, for a rearranged joined cell)", "another pair of endings ties with the first, in this ranking or in the potential's alone, so its values could have come first"], "bonding": "shortest distance across 2.08 Å (N–Ti, the film's atom first); contacts within 1.17 times their covalent radii and 0.7 Å of both atoms' shortest: N–Ti 17.5 per nm² at 2.08–2.39 Å, Mo–Ti 7.0 per nm² at 2.59–2.66 Å, Mo–Al 7.0 per nm² at 2.67–2.70 Å", "structure": {"cell_A": [[5.74, 0.0, 0.0], [0.0, 9.943, 0.0], [0.0, 0.0, 38.4]], "symbols": "Ti Ti Ti Al Ti Ti Ti Al Ti Ti Ti Al Ti Ti Ti Al Ti Ti Ti Al Ti Ti Ti Al Ti Ti Ti Al Ti Ti Ti Al Ti Ti Ti Al Ti Ti Ti Al Mo Mo Mo Mo N N N N Mo Mo N N N N Mo Mo Mo Mo Mo Mo N N N N Mo Mo N N N N Mo Mo Mo Mo Mo Mo N N N N Mo Mo N N N N Mo Mo Mo Mo Mo Mo N N N N Mo Mo N N N N Mo Mo Mo Mo Mo Mo N N N N Mo Mo N N N N Mo Mo", "substrate_atoms": 40, "positions_from_the_learned_potential_A": [[1.52, 0.87, 7.39], [2.87, 3.21, 7.39], [4.21, 0.88, 7.38], [5.74, 3.31, 7.28], [1.42, 4.13, 9.61], [0.0, 1.68, 9.61], [4.33, 4.13, 9.61], [2.87, 1.66, 9.67], [1.46, 0.85, 11.95], [2.87, 3.28, 11.95], [4.28, 0.85, 11.95], [5.74, 3.31, 11.95], [1.44, 4.18, 14.14], [0.0, 1.71, 14.34], [4.3, 4.18, 14.13], [2.87, 1.67, 14.38], [1.44, 1.12, 16.97], [2.87, 3.63, 16.36], [4.32, 1.09, 16.96], [5.73, 3.66, 16.31], [4.39, 5.85, 7.39], [5.74, 8.18, 7.39], [1.34, 5.85, 7.38], [2.87, 8.28, 7.28], [4.29, 9.1, 9.61], [2.87, 6.66, 9.61], [1.46, 9.1, 9.61], [0.0, 6.63, 9.67], [4.34, 5.82, 11.95], [5.74, 8.25, 11.95], [1.41, 5.82, 11.95], [2.87, 8.29, 11.95], [4.3, 9.15, 14.15], [2.87, 6.66, 14.32], [1.44, 9.15, 14.15], [0.0, 6.64, 14.33], [4.3, 6.08, 16.91], [5.74, 8.55, 16.37], [1.45, 6.09, 16.91], [2.86, 8.46, 16.32], [4.23, 1.21, 30.93], [1.36, 0.99, 30.93], [1.4, 6.01, 30.91], [4.27, 6.13, 30.91], [2.81, 7.58, 31.12], [5.68, 4.56, 31.12], [2.8, 2.62, 31.11], [5.67, 9.52, 31.11], [4.31, 8.52, 29.96], [1.44, 3.62, 29.95], [0.04, 1.96, 29.74], [2.92, 0.24, 29.75], [0.04, 6.94, 29.72], [2.91, 5.21, 29.72], [4.29, 3.54, 29.73], [1.41, 8.61, 29.73], [4.3, 6.18, 28.29], [1.43, 5.97, 28.28], [1.42, 0.99, 28.3], [4.29, 1.21, 28.29], [2.74, 2.75, 28.33], [5.61, 9.39, 28.34], [2.8, 7.72, 28.32], [5.66, 4.42, 28.32], [4.27, 3.47, 26.98], [1.4, 8.67, 26.98], [0.05, 6.91, 26.9], [2.94, 5.24, 26.9], [0.07, 1.94, 26.91], [2.92, 0.27, 26.91], [4.26, 8.44, 26.87], [1.4, 3.71, 26.87], [4.29, 1.24, 25.5], [1.41, 0.97, 25.46], [1.45, 5.94, 25.49], [4.31, 6.21, 25.46], [2.74, 7.71, 25.48], [5.6, 4.44, 25.48], [2.79, 2.76, 25.48], [5.66, 9.39, 25.48], [4.27, 8.43, 24.1], [1.4, 3.72, 24.1], [0.05, 1.95, 24.06], [2.95, 0.26, 24.07], [0.08, 6.92, 24.05], [2.92, 5.23, 24.05], [4.27, 3.45, 24.01], [1.41, 8.69, 24.0], [4.31, 6.19, 22.66], [1.44, 5.96, 22.64], [1.43, 0.99, 22.68], [4.3, 1.23, 22.65], [2.74, 2.74, 22.66], [5.61, 9.41, 22.66], [2.79, 7.71, 22.67], [5.66, 4.44, 22.66], [4.28, 3.5, 21.3], [1.4, 8.65, 21.31], [0.04, 6.89, 21.19], [2.92, 5.26, 21.19], [0.06, 1.94, 21.24], [2.91, 0.26, 21.24], [4.27, 8.44, 21.25], [1.4, 3.72, 21.25], [4.29, 1.15, 19.81], [1.43, 1.06, 19.79], [1.43, 6.01, 19.73], [4.3, 6.15, 19.72], [2.79, 7.69, 19.84], [5.65, 4.46, 19.83], [2.8, 2.74, 19.85], [5.68, 9.41, 19.86], [4.27, 8.56, 18.59], [1.39, 3.6, 18.58], [5.74, 1.91, 18.33], [2.87, 0.3, 18.32], [0.0, 7.01, 18.19], [2.87, 5.15, 18.16], [4.28, 3.49, 18.57], [1.41, 8.66, 18.58]], "relaxed_positions_A": [[1.52, 0.87, 7.39], [2.87, 3.21, 7.39], [4.21, 0.88, 7.38], [5.74, 3.31, 7.28], [1.42, 4.13, 9.61], [0.0, 1.68, 9.61], [4.33, 4.13, 9.61], [2.87, 1.66, 9.67], [1.46, 0.85, 11.95], [2.87, 3.28, 11.95], [4.28, 0.85, 11.95], [5.74, 3.31, 11.95], [1.43, 4.16, 14.14], [0.0, 1.71, 14.31], [4.3, 4.16, 14.14], [2.87, 1.68, 14.34], [1.45, 1.14, 16.97], [2.88, 3.59, 16.39], [4.31, 1.08, 16.96], [5.73, 3.64, 16.32], [4.39, 5.85, 7.39], [5.74, 8.18, 7.39], [1.34, 5.85, 7.38], [2.87, 8.28, 7.28], [4.29, 9.1, 9.61], [2.87, 6.66, 9.61], [1.46, 9.1, 9.61], [0.0, 6.63, 9.67], [4.34, 5.82, 11.95], [5.74, 8.25, 11.95], [1.41, 5.82, 11.95], [2.87, 8.29, 11.95], [4.29, 9.15, 14.18], [2.88, 6.63, 14.32], [1.46, 9.15, 14.17], [0.0, 6.62, 14.33], [4.31, 6.04, 16.94], [5.75, 8.54, 16.38], [1.46, 6.09, 16.95], [2.87, 8.41, 16.33], [4.22, 1.21, 30.95], [1.35, 0.99, 30.95], [1.39, 6.0, 30.93], [4.26, 6.13, 30.93], [2.8, 7.58, 31.13], [5.68, 4.56, 31.14], [2.79, 2.62, 31.13], [5.67, 9.52, 31.13], [4.3, 8.52, 29.98], [1.43, 3.62, 29.97], [0.04, 1.96, 29.76], [2.91, 0.24, 29.77], [0.03, 6.93, 29.74], [2.9, 5.2, 29.74], [4.28, 3.53, 29.75], [1.41, 8.61, 29.75], [4.29, 6.18, 28.31], [1.42, 5.97, 28.3], [1.41, 0.99, 28.32], [4.28, 1.21, 28.31], [2.73, 2.75, 28.35], [5.6, 9.39, 28.35], [2.79, 7.72, 28.34], [5.66, 4.42, 28.34], [4.26, 3.47, 27.0], [1.39, 8.67, 26.99], [0.05, 6.91, 26.92], [2.94, 5.24, 26.92], [0.06, 1.94, 26.93], [2.91, 0.26, 26.93], [4.26, 8.43, 26.89], [1.39, 3.71, 26.89], [4.28, 1.23, 25.52], [1.41, 0.97, 25.48], [1.44, 5.94, 25.51], [4.31, 6.21, 25.48], [2.73, 7.71, 25.5], [5.6, 4.44, 25.5], [2.78, 2.76, 25.5], [5.65, 9.39, 25.5], [4.27, 8.43, 24.12], [1.39, 3.72, 24.12], [0.05, 1.94, 24.07], [2.94, 0.26, 24.08], [0.07, 6.92, 24.07], [2.92, 5.23, 24.06], [4.26, 3.45, 24.03], [1.4, 8.69, 24.02], [4.27, 6.16, 22.67], [1.39, 5.99, 22.65], [1.41, 0.99, 22.67], [4.28, 1.22, 22.65], [2.73, 2.74, 22.69], [5.6, 9.4, 22.69], [2.79, 7.72, 22.69], [5.66, 4.43, 22.69], [4.29, 3.53, 21.34], [1.42, 8.62, 21.34], [0.02, 6.89, 21.2], [2.9, 5.26, 21.21], [0.03, 1.96, 21.25], [2.89, 0.25, 21.25], [4.29, 8.46, 21.27], [1.42, 3.7, 21.28], [4.27, 1.15, 19.82], [1.4, 1.06, 19.8], [1.42, 6.01, 19.79], [4.29, 6.14, 19.77], [2.77, 7.69, 19.86], [5.64, 4.46, 19.86], [2.79, 2.74, 19.89], [5.67, 9.41, 19.89], [4.27, 8.55, 18.59], [1.4, 3.6, 18.6], [5.73, 1.91, 18.31], [2.86, 0.3, 18.31], [0.0, 6.97, 18.19], [2.87, 5.17, 18.16], [4.27, 3.48, 18.58], [1.4, 8.68, 18.57]], "largest_force_eV_per_A": 0.038}, "run_times": ["structure search with the learned potential PET-MAD and D3 (120 atoms): 312 s on 16 vCPUs (AMD EPYC).", "r²SCAN+rVV10 relaxation of a slab in our DFT code, 7 runs (40 to 120 atoms): 50 to 1,260 s each on 16 vCPUs (AMD EPYC).", "r²SCAN+rVV10 single point of a slab in our DFT code, 7 runs (40 to 120 atoms): 51 to 362 s each on 16 vCPUs (AMD EPYC, Intel Xeon)."]}